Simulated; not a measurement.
{"formula": "LiTlNd2Mo4O16", "space_group": "C2/c", "property": "point defect", "of": {"defect": "N on O's site", "site": ["O", "8f", 0.1509, 0.1658, 0.0431]}, "method": {"name": "HSE06 supercell at one k-point, with the atoms held where r²SCAN left them after a search in PBEsol, and corrected for its size", "program": "VASP 6.6.1, with our DFT code for the band gap and the permittivities, and pydefect 0.10.1 for the correction", "known_error": "Only two deep acceptors' levels were checked, which were 0.06 and 0.13 eV deeper than measured; it binds localised holes less deeply than our study in r²SCAN, by up to 2 eV in the widest gaps."}, "notes": ["Only the nearest neighbours are listed, so longer bonds may be left out.", "The remaining notes are on the crystal's structure and ground state.", "Nd is calculated as trivalent, with its 4f electrons held in the core, so their moment and levels are left out. Its PAW file is pslibrary's, regenerated with an added f projector that was set by agreement with VASP.", "The gap in r²SCAN is usually too narrow, but the 4f levels that are left out, above all Pr's and Tb's, can really lie inside a wide gap, and make the real one narrower still.", "The ground state's values with spin–orbit coupling are our DFT code's without it, plus the changes that VASP finds in r²SCAN, since our DFT code can't add it with our PAW files that hold 4f electrons in the core."], "caution": "Some of these results are doubtful; see the notes after them.", "structure": {"cell": {"a": 5.331, "b": 12.956, "c": 19.656, "beta": 93.43}, "sites": [["Li", "4e", 0, 0.1848, 0.25], ["Tl", "4e", 0, 0.4649, 0.25], ["Nd", "8f", -0.0001, 0.3536, 0.0337], ["Mo", "8f", 0.0127, 0.2474, 0.6495], ["Mo", "8f", 0.0168, 0.0621, 0.0929], ["O", "8f", 0.1024, 0.0936, 0.3298], ["O", "8f", 0.1263, 0.3635, 0.8296], ["O", "8f", 0.1509, 0.1658, 0.0431], ["O", "8f", 0.1704, 0.2611, 0.5694], ["O", "8f", 0.2222, 0.044, 0.6022], ["O", "8f", 0.231, 0.2119, 0.715], ["O", "8f", 0.235, 0.1561, 0.8651], ["O", "8f", 0.2452, 0.4802, 0.5401]], "relaxed_in": "r²SCAN", "starting_structure": "a calculated one from the Materials Project"}, "values": {"host_band_gap_eV": 3.81, "stable_charges": [3, 2, 1, -1], "further_charges_may_be_stable": true, "transition_levels": [{"charges": "+3/+2", "above_valence_band_eV": 0.56, "below_conduction_band_eV": 3.25}, {"charges": "+2/+1", "above_valence_band_eV": 0.69, "below_conduction_band_eV": 3.12}, {"charges": "+1/-1", "above_valence_band_eV": 1.11, "below_conduction_band_eV": 2.7}]}, "ground_state": {"method": "r²SCAN", "program": "our DFT code", "energy_above_hull_meV_per_atom": 0, "magnetic_order_without_4f_moments": "none"}, "notes_on_the_results": {"notes": ["Charges from +3 to −1 were calculated, in a supercell of 144 atoms whose images lie 10.3 Å apart. There, at one mean-value k-point, away from Γ, VASP relaxed 18 defect structures with PBEsol, and then, with r²SCAN, the best at each charge that the defect held. A relaxation stops, often at its first step in the second functional, once it is predicted to gain under 4 meV more in the first or 8 meV in the second, and that gain is counted. One that runs out of steps may have up to 50 meV left. The size correction (after Kumagai and Oba) uses a static permittivity of 11.8 to 16.1 by axis. Of three sites it is on the one that is lowest at a charge of −1, by 0.19 and 0.34 eV in PBEsol. Its other charges were started only there, and on another site its levels may differ. Of the eight sites that O has, only three were calculated.", "VASP then ran HSE06 on six of the defect's structures and on the perfect cell, with the atoms held. Those are the states that were stable in r²SCAN or might become so, and the hybrid hasn't tested any other charge. The valence-band top is the perfect cell's highest level, moved by r²SCAN's step from its k-point to the true top, and the gap of 3.8 eV is HSE06's by our DFT code. These values leave out spin–orbit coupling, which hardly changes the ground state's gap. The 4f electrons of Nd are held in the core, so any band edge, level or trapping that they would bring is left out.", "As the Fermi level rises through the gap, the defect's charge goes from +3 to +2, then +1, then −1. (+3/+2) lies 0.56 eV above the valence-band top and 3.25 eV below the conduction-band bottom. (+2/+1) lies 0.69 eV above the valence-band top and 3.12 eV below the conduction-band bottom. (+1/−1) lies 1.11 eV above the valence-band top and 2.70 eV below the conduction-band bottom. It takes more than one electron at once, but there the charge 0 lies 0.09 eV higher, so near that a negative U isn't shown.", "Counting from the valence-band top, the study from r²SCAN's energies, in the same gap, has (+3/+2) at 0.41 eV; (+2/+1) at 0.62 eV; (+1/0) unsettled at 0.77 eV; (0/−1) at 1.29 eV. That study's energy at a charge of 0 isn't plain r²SCAN's, whose self-interaction tends to spread a carrier. The trapped hole's energy is taken from its orbital, as calculated in the same structure without that carrier.", "At a charge of −1, it has 1 Mo at 1.77 Å and 2 Nd at 2.46 to 2.53 Å, where O had 1 Mo at 1.83 Å and 2 Nd at 2.48 to 2.57 Å. At a charge of +1, it has 1 O at 1.45 Å and 1 Mo at 1.93 Å, where O had 1 Mo at 1.83 Å and 2 Nd at 2.48 to 2.57 Å (of which 2 Nd are now 2.70 to 2.79 Å away), and lies 0.6 Å off the site, and one O atom has moved 0.8 Å towards the defect's site. At a charge of +2, with one unpaired electron and 79% of the atoms' spin on one N and one O, it has 1 O at 1.32 Å, where O had 1 Mo at 1.83 Å and 2 Nd at 2.48 to 2.57 Å (of which 2 Nd are now 2.86 to 3.29 Å away and 1 Mo is now 2.05 Å away), and lies 0.8 Å off the site, and one O atom has moved 0.8 Å towards the defect's site. At a charge of +3, it has 1 O at 1.23 Å, where O had 1 Mo at 1.83 Å and 2 Nd at 2.48 to 2.57 Å (of which 2 Nd are now 3.01 to 3.54 Å away and 1 Mo is now 2.23 Å away), and lies 1.0 Å off the site, and 2 Mo atoms have moved 0.8 to 1.0 Å off their sites.", "At a charge of +3, HSE06 leaves a force of 1.6 eV/Å, net of any in the perfect cell, on an atom, so that state might gain up to some tenths of an eV by relaxing. With self-interaction taken out, the study in r²SCAN traps a hole 1.29 eV from the valence-band top, at a charge of 0. Methods can differ by half an eV or more on such a carrier, even on one structure.", "The charge +2 is stable by only 0.06 eV, which is within this method's error, so it may not be stable at all. In the study in r²SCAN, the last hole at a charge of +3 and +2 is bound hardly more deeply, if at all, than one that traps itself in the perfect crystal, which gains 0.63 eV with its self-interaction avoided. So it may belong or pass to the host, and those charges may not be stable. In such a compound of Mo and Tl, HSE06's gap may be too wide as well as too narrow, and the levels' depths err with it."]}, "run_times": {"this_property": ["Our DFT code, r²SCAN single point, 2 runs (48 atoms): 14 s (20 k-points) and 26 s (75 k-points) on 16 vCPUs (Intel Xeon).", "Our DFT code, HSE06 single point with band energies (48 atoms, 12 k-points, bands at 2 k-points): 4.5 min on 32 vCPUs (Intel Xeon).", "Our DFT code, r²SCAN single point with band energies (48 atoms, 45 k-points, bands at 4 k-points): 31 s on 16 vCPUs (Intel Xeon).", "Our DFT code, r²SCAN DFPT Γ-point phonons, permittivity and Born charges with their ground state (48 atoms, 20 k-points, 72-point k-mesh for the field's response in a reduced basis): 1.8 h on 16 vCPUs (Intel Xeon).", "pydefect, finite-size charge corrections, 30 runs: 2 to 4 s each on 4 vCPUs (AMD EPYC), summing to 77 s.", "Its runs, timed or not, include those on the perfect crystal, and the semilocal search for the defect's structures."]}}